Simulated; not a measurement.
{"formula": "Cs2KPaSe4", "space_group": "P2/m", "property": "refractive index and optical absorption", "method": {"name": "r²SCAN+rVV10 by independent particles, moved to HSE06's gap, without excitons, local fields, phonons or spin–orbit coupling", "program": "dft", "known_error": "In our tests on 54 crystals with direct gaps over 1.2 eV, it missed the refractive index measured below the gap by 3% on average, while Abbe numbers were about a quarter too high, and absorption near the edge was often only half the measured."}, "notes": ["If p, d or f levels of Pa form a band edge, spin–orbit coupling mixes them, which can brighten a weak or forbidden transition, though not one that parity forbids, and can shrink the spread between polarisations. r²SCAN+rVV10 misplaces the f levels of Pa, so the transitions from or to them are unreliable.", "The onsets share the error of HSE06's gap. In our three tests on gaps that end in an empty f level, HSE06 without spin–orbit coupling lay 0 to 1.1 eV above the measured optical gap.", "Coordinates of k are in the reciprocal axes of the conventional cell.", "The remaining notes are on the crystal's structure and ground state.", "Few compounds of Pa have been made, so a missing competing phase is likelier than usual.", "The gap in r²SCAN+rVV10 is typically 20 to 30% too narrow, by our tests.", "With spin–orbit coupling a gap in r²SCAN+rVV10 is usually too narrow, so it needn't be nearer the real one than the gap without."], "caution": "Some of these results are doubtful; see the notes after them.", "values": {"refractive_index_at_long_wavelengths": 2.18, "electronic_permittivity": 4.77, "refractive_index_at_589_nm": 2.36, "refractive_index_at_589_nm_by_polarisation": {"at 49° from a": 2.18, "along b": 2.43, "at 32° from c": 2.46}, "birefringence_at_long_wavelengths": 0.208, "birefringence_at_589_nm": 0.284, "abbe_number": null, "onset_of_direct_absorption_at_1_per_μm_eV": 2.55, "onset_above_band_gap_eV": 0.34, "onset_of_direct_absorption_at_10_per_μm_eV": 3.04, "direct_absorption_at_589_nm_per_μm": 0, "efficiency_of_an_ideal_solar_cell_0.5_μm_thick_by_direct_absorption_percent": 9.8}, "structure": {"cell": {"a": 7.917, "b": 4.377, "c": 8.568, "beta": 106.81}, "sites": [["Cs", "1a", 0, 0, 0], ["Cs", "1e", 0.5, 0.5, 0], ["K", "1f", 0, 0.5, 0.5], ["Pa", "1g", 0.5, 0, 0.5], ["Se", "2m", 0.2839, 0, 0.6907], ["Se", "2n", 0.3032, 0.5, 0.3151]], "relaxed_in": "r²SCAN+rVV10", "starting_structure": "a calculated one from the Alexandria database"}, "ground_state": {"method": "r²SCAN+rVV10", "program": "dft", "energy_above_hull_meV_per_atom": 0, "magnetic_order": "none"}, "notes_on_the_results": {"notes": ["Every transition is moved up by 0.94 eV, which makes the least direct gap 2.44 eV, as in HSE06. The band gap in HSE06 is 2.22 eV, and without phonons nothing is absorbed between the two.", "The transition across r²SCAN+rVV10's least direct gap, at the zone-boundary point k = (0.5, 0, −0.5), is forbidden or nearly so: its Kane energy 2|p|²/m is under 0.01 eV. The first transition at that point whose mean Kane energy is 1 eV or more lies 1.88 eV higher.", "Some polarisation reaches 1 per μm at 2.53 eV, and at 2.89 eV all of them do, a spread of 0.35 eV. The first polarisation lies along b and the last at 43° from a, 90° apart.", "Up to 9 eV, the mean ε₂, smoothed by 0.1 eV, has peaks of 3.9 at 3.7 eV, 6.0 at 5.3 eV, 4.1 at 6.9 eV and 4.5 at 7.9 eV.", "The mean index rises by 0.2717 from 656 to 486 nm, for an Abbe number of 5.0, which doesn't count, since the crystal absorbs at or near those wavelengths.", "Sunlight (AM1.5G) offers 10.4 mA/cm² above the band gap of 2.22 eV, of which a film 500 nm thick on a mirror, with no reflection at its front, absorbs 5.6 by direct transitions. With only the radiative loss of a perfect absorber with that gap, a film's efficiency would be 9.8%.", "Spin–orbit coupling, which is left out, narrows the least direct gap by 0.21 eV, and may move the onsets by as much."]}, "run_times": {"this_property": ["HSE06 single point with band energies (8 atoms, 54 k-points, bands at 8 k-points): 2.8 min on 16 vCPUs (Intel Xeon).", "r²SCAN+rVV10 single point with independent-particle optics (8 atoms, 60 k-points, 30-point k-mesh for the optics, 113 bands, k·p interpolation between the k-points): 76 s on 4 vCPUs (Intel Xeon).", "r²SCAN+rVV10 single point with independent-particle optics (8 atoms, 60 k-points, 1 k-point for the optics, 27 empty bands): 46 s on 4 vCPUs (Intel Xeon).", "Together these used 53 vCPU-minutes."]}}